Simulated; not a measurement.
{"formula": "Zn2Fe3RhO8", "space_group": "R-3m", "property": "band gap", "method": {"name": "HSE06, without phonons or spin–orbit coupling", "program": "dft", "known_error": "In our tests on 44 magnetic insulators of 3d metals, HSE06 missed the measured gap, mostly an edge of absorption, by 0.7 eV on average, and was usually too wide."}, "notes": ["Whether the gap is direct is judged in the zone of the magnetic cell, which is twice as large as the crystal's primitive cell and folds its bands.", "Excitations within a partly filled d shell can absorb light far below this gap.", "The remaining notes are on the crystal's structure and ground state.", "r²SCAN+U can choose the wrong magnetic order, or give one to a crystal that really has none."], "structure": {"cell": {"a": 5.986, "c": 14.63}, "sites": [["Zn", "6c", 0, 0, 0.373], ["Fe", "9d", 0.5, 0, 0.5], ["Rh", "3a", 0, 0, 0], ["O", "6c", 0, 0, 0.2395], ["O", "18h", 0.155, 0.845, 0.0874]], "relaxed_in": "r²SCAN+U (U = 2.5 eV on Fe)", "starting_structure": "a guess, made by putting other elements into another crystal's structure, and relaxing or resizing it with learned potentials"}, "values": {"band_gap_eV": 2.51, "gap_type": "direct", "least_direct_gap_eV": 2.51, "sizes_of_the_largest_moments_within_atomic_spheres_μB": {"Fe": 4.06, "O": 0.29}}, "ground_state": {"method": "r²SCAN+U", "program": "dft", "energy_above_hull_meV_per_atom": 0, "band_gap_eV": 1.4, "magnetic_order": "antiferromagnetic"}, "run_times": {"this_property": ["HSE06 single point with band energies (28 atoms, 36 k-points, bands at 2 k-points, spin-polarised): 79 s on 16 vCPUs (AMD EPYC)."]}}